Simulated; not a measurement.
{"property": "capture of carriers at a defect's level", "host": "Hf₀.₅Zr₀.₅O₂ in hafnia's polar orthorhombic form, with Hf and Zr in alternate (001) planes", "formula": "HfZrO4", "space_group": "Pc", "defect": "S on a site of O", "symbol": "S_O", "level": "(+3/+2)", "lies_on": "site 2 of O's 4 kinds (2 Hf and 1 Zr at a mean 2.11 Å in the crystal)", "method": "Every value is calculated by DFT, and not measured, in our plane-wave PAW DFT code. Each is under its method's name: the screened hybrid HSE06; DD-r²SCAN, which is r²SCAN with a share of 1/ε∞ = 0.205 of unscreened exact exchange; the middle-range hybrid HISS; or plain r²SCAN, whose gap is too narrow. The cell has 144 sites, on r²SCAN's lattice, with one mean-value k-point and smooth cutoffs centred on 510 eV (HSE06 and HISS) and 540 eV (DD-r²SCAN and r²SCAN). Each charge's start came from a search of many sites, shapes and spins in r²SCAN and HSE06. HSE06 relaxed those starts. To find two states that a downhill path joins, one charge's structure is then given the other charge and relaxed. Each method relaxed both states at those spins, and followed each along the line through the minima, with closed shells kept unpolarised. Lower electronic states were searched for at both minima's structures, and not at the other points. The points take a looser SCF tolerance than the default, which moved a test's energy by under 0.2 meV. Where the carrier leaves its orbital on the defect, the difference of the two curves is extended as a straight line. Levels have Kumagai and Oba's correction (Phys. Rev. B 89, 195205), and count from that method's own band edges. The ions beyond the cell are added, as a second vibration that a point charge displaces, to the relaxation energies, Huang–Rhys factors, light, barriers and cross-sections. Cross-sections follow Alkauskas, Yan and Van de Walle (Phys. Rev. B 90, 075202), on each method's anharmonic curves. All take HSE06's electron–phonon coupling with the bands within 26 meV of the edge, uncorrected for the cell's charge, and a point charge's Sommerfeld factor at HSE06's harmonic mean mass. That analysis is by our own code. There is no spin–orbit coupling, dispersion term, vibrational entropy or narrowing of the gap by vibrations.", "lab_check": {"result": "This kind missed most of the marks that were set before it was compared with measurements. Only its levels passed. The figures are HSE06's, mostly for Si, Ge and GaN, and no gate oxide or silicon nitride was checked.", "levels": "Passed in HSE06 and DD-r²SCAN, and missed in the other two. 55 of 57 were found, and missed by 0.13 eV on average (10% of the gap), and by up to 0.67. DD-r²SCAN's missed by 0.13, HISS's by 0.18 and r²SCAN's by 0.28. Differences within a host missed by 0.14 eV, which is 90% of their mean size, though those over 0.2 eV had the right sign in 93% of pairs. The only three in oxides (Ga₂O₃ and ZnO) were all about 0.4 eV too shallow (34 to 71% of their depth). HSE06's gaps of GaN and AlN are 8% too narrow, and the other hybrids' 5 to 16% too wide. Oxides' gaps may be further off.", "relaxation_energies": "Missed. 20 were too large by 0.17 eV on average (53% of the measured mean), as an offset and not a factor, and the other hybrids' were larger still. In GaN about 0.07 eV of that comes from how the measured ones are defined. Changes within a host were good to 28%, and those over 0.1 eV had the right sign in 96% of pairs. Ten phonon energies were 37% too low, largely as they leave out the ions beyond the cell.", "light": "Missed. All 16 energies were too low, by 0.45 eV on average (17%; DD-r²SCAN's missed by 12% and HISS's by 11%) and by up to 1.3 in ZnO, though changes over 0.2 eV within a host all had the right sign. Ten widths in GaN were within 11% on average, but their order was unreliable.", "cross_sections": "Missed badly. 30 of 44 got a value. The 16 that release under three times their relaxation energy were off by a median factor of 10, and by up to 10⁵. The other 14 were off by a median factor of about 6,000, and by up to 10¹⁰ or more, nearly all too low, as were all 7 at attractive centres.", "barriers": "Missed. The cross-sections' own had a value for only 11, which missed by 0.02 eV on average, or as much as their size. Of the 16 classical barriers on the curves, 8 were under 0.1 eV, and the rest were 0.12 to 2.3 eV. So a high barrier or a small cross-section here doesn't show that the real capture is slow."}, "known_error": "A random sample, of 69 levels of 25 defects, was repeated in HSE06 in a cell about twice as large, at one k-point. In gaps over 2 eV the levels moved by 0.3% of the gap on average, the relaxation energies by 1.5% of their mean and the barriers by 5% of theirs. In narrower gaps those were 1.3%, 7% and 27%, the last mostly in a few cases. Cross-sections typically moved under twofold, but at worst by over 10⁵ (in Ge). By the later, fuller set of those repeats, about one in nine distances between the minima, and one in seven Huang–Rhys factors, moved by 10% or more. Searching 26 crossings in all coordinates changed their barriers by about 20% of their mean, and lowered 5 by over 0.1 eV. In a small cell, VASP's HSE06 repeated 172 sums of the two relaxation energies to 0.3% of their mean in the wider gaps, and to 0.5% in the narrower. In one more it ended in another electronic state, and was 55% higher. A barrier that rests on an extended curve is rough. Searching 47 defects again, with three times the random moves, found a state that was over 0.1 eV lower at 5 of their 154 stable charges (3%), all in oxides.", "definitions": "Q is the mass-weighted distance along the straight line from the higher charge's minimum (x = 0) to the lower's (x = 1). A charge's relaxation energy is its energy at the other's structure above its own minimum. Its phonon energy is from the cell's curvature along Q about that minimum, and its Huang–Rhys factor counts the phonons in its relaxation. A barrier on the curves is the least classical energy at which the two states meet, with the carrier at its band's edge. Tunnelling or a crossing off the line can make a real activation energy far lower, and a repulsive centre's field adds to it. Marcus's is (released − λ)²/4λ, for the mean relaxation energy λ, where the two are within twofold. A capture is inverted if it releases more than the final charge's relaxation energy. Light's energies are vertical ones, between the level and that band's edge. They're given where they lie in the gap and both charges keep the carrier on the defect, and don't show that it glows. A width is at half height, for a Gaussian. It takes one vibration along the line for all those in the cell, and so is narrower than they would give wherever soft and stiff ones both take part. A cross-section is for direct capture by many phonons alone, into one final structure, and is the coefficient over √(3kT/m), with the density-of-states mass. It leaves out capture through excited or hydrogen-like states, other vibrations, Auger capture and light, so a real one can be far larger. The carrier is taken to be in its band, though many oxides trap holes by themselves. A host's atom between the sites, with an empty site beside it, has sometimes just swung aside by about 1 Å, with its bonds whole. A small v is a vacancy.", "notes_with_values_in_HSE06_unless_they_name_another_method": ["In this host HSE06 traps a hole with no defect, about 0.35 eV from its band's edge. So a defect binds one only by as much as its level is deeper than that.", "Some of these results are doubtful; see the notes after them."], "band_gap_eV": {"HSE06": 5.62, "DD-r²SCAN": 6.33, "HISS": 6.49, "r²SCAN": 4.47}, "level_above_valence_band_eV": {"HSE06": 0.49, "DD-r²SCAN": 0.8, "HISS": 0.89, "r²SCAN": -0.13}, "distance_between_the_minima_u½Å": {"HSE06": 3.1, "DD-r²SCAN": 3.13, "HISS": 3.13, "r²SCAN": 2.6}, "longest_move_of_an_atom_Å": {"HSE06": 0.28, "DD-r²SCAN": 0.28, "HISS": 0.28, "r²SCAN": 0.23}, "part_of_each_relaxation_energy_from_ions_beyond_the_cell_eV": 0.29, "states": [{"charge": 3, "net_spin_μB": 1, "structure_in_HSE06": "One S lies 0.50 Å from a 3-fold site of O, with 1 O at 1.60 Å, 2 Hf at 2.44 to 2.60 Å and 2 Zr at 2.57 to 2.89 Å. Of the host's other atoms, these have drawn apart: Hf–O from 2.14 to 3.06 Å.", "relaxation_is_a_rough_one_from_an_extended_curve_in": "r²SCAN", "relaxation_energy_eV": {"HSE06": 0.88, "DD-r²SCAN": 0.93, "HISS": 1.07, "r²SCAN": 0.71}, "phonon_energy_meV": {"HSE06": 26, "DD-r²SCAN": 26, "HISS": 28, "r²SCAN": 23}, "Huang_Rhys_factor": {"HSE06": 26.0, "DD-r²SCAN": 28.0, "HISS": 31.0, "r²SCAN": 22.0}}, {"charge": 2, "net_spin_μB": 0, "structure_in_HSE06": "One S lies on a 3-fold site of O, with 1 O at 1.67 Å, 2 Hf at 2.41 to 2.44 Å and 2 Zr at 2.54 to 3.06 Å. Of the host's other atoms, these have drawn apart: Hf–O from 2.14 to 3.11 Å.", "relaxation_energy_eV": {"HSE06": 1.31, "DD-r²SCAN": 1.37, "HISS": 1.46, "r²SCAN": 1.0}, "phonon_energy_meV": {"HSE06": 29, "DD-r²SCAN": 30, "HISS": 31, "r²SCAN": 29}, "Huang_Rhys_factor": {"HSE06": 39.0, "DD-r²SCAN": 40.0, "HISS": 41.0, "r²SCAN": 28.0}}], "electron_capture": {"reaction": "S_O(+3) + e⁻ → S_O(+2)", "centre": "attractive", "energy_released_eV": {"HSE06": 5.13, "DD-r²SCAN": 5.53, "HISS": 5.6, "r²SCAN": 4.59}, "barrier_rests_on_an_extended_curve_in": "HSE06, DD-r²SCAN, HISS and r²SCAN", "Marcus's_barrier_eV": {"HSE06": "over 2.5", "DD-r²SCAN": "over 2.5", "HISS": "over 2.5", "r²SCAN": "over 2.5"}, "emitted_light_eV": {"HSE06": 3.82, "DD-r²SCAN": 4.15, "HISS": 4.14, "r²SCAN": 3.59}, "its_width_at_0_K_eV": {"HSE06": 0.58, "DD-r²SCAN": 0.6, "HISS": 0.61, "r²SCAN": 0.54}, "doubts_on_the_cross_section": "In HSE06 the capture releases over three times its relaxation energy, where one vibration gives far too little, and other routes usually take over. An attractive centre often captures much faster through its hydrogen-like states.", "direct_multiphonon_cross_section_at_300_K_cm²": {"HSE06": "under 1e-24", "DD-r²SCAN": "under 1e-24", "HISS": "under 1e-24", "r²SCAN": "under 1e-24"}, "in_HSE06": {"coupling_eV_per_u½Å": 0.06, "coupling_taken_at": "S_O(+2)", "Sommerfeld_factor_at_300_K": 28.0}}, "hole_capture": {"reaction": "S_O(+2) + h⁺ → S_O(+3)", "centre": "repulsive", "energy_released_eV": {"HSE06": 0.49, "DD-r²SCAN": 0.8, "HISS": 0.89, "r²SCAN": -0.13}, "barrier_rests_on_an_extended_curve_in": "r²SCAN", "barrier_on_the_curves_eV": {"HSE06": 0.07, "DD-r²SCAN": 0.01, "HISS": 0.01}, "Marcus's_barrier_eV": {"HSE06": 0.09, "DD-r²SCAN": 0.03, "HISS": 0.03, "r²SCAN": 0.28}, "absorbed_light_that_frees_the_carrier_eV": {"HSE06": 1.79, "DD-r²SCAN": 2.18, "HISS": 2.35, "r²SCAN": 0.87}, "direct_multiphonon_cross_section_at_300_K_cm²": {"HSE06": 2.7e-19, "DD-r²SCAN": 2.3e-18, "HISS": 1.8e-18, "r²SCAN": 3.4e-23}, "its_range_among_the_hybrids_in_decades": 0.9, "in_HSE06": {"coupling_eV_per_u½Å": 0.012, "coupling_taken_at": "S_O(+3)", "Sommerfeld_factor_at_300_K": 0.00048, "coefficient_at_300_K_cm³_per_s": 2e-12, "cross_section_cm²": {"150 K": 1.6e-20, "450 K": 1.1e-18}, "its_activation_energy_near_300_K_eV": 0.1}}, "agreement_between_methods": {"the_level_lies": {"in the gap's lower half": "HSE06, DD-r²SCAN and HISS", "outside the gap": "r²SCAN"}, "the_lower_barrier_on_the_curves_is": {"the hole's": "HSE06, DD-r²SCAN, HISS and r²SCAN"}, "the_electron's_capture_is": {"inverted": "HSE06, DD-r²SCAN, HISS and r²SCAN"}, "the_hole's_capture_is": {"not inverted": "HSE06, DD-r²SCAN, HISS and r²SCAN"}, "range_of_λ_among_the_hybrids_as_percent_of_its_mean": 14}, "atoms_in_HSE06": {"orbital_that_takes_the_carrier": "By Löwdin's projections at x = 0.5 and one k-point, which can make like atoms differ, it has 44% on S1 (mostly p), 12% on O2 (mostly p), 6% on O5 (mostly p), 6% on O4 (mostly p) and 5% on O1 (mostly p), and 3% on the half of the atoms that is furthest from the defect.", "bonds_and_near_distances_that_change_most_Å_from_+3_to_+2": ["S1–O2 2.33 → 2.69", "Zr2–S1 2.887 → 3.060", "Hf2–S1 2.599 → 2.444", "Hf2–O5 2.117 → 2.210", "Hf3–O2 2.206 → 2.114", "Zr3–O4 2.188 → 2.115", "S1–O1 1.602 → 1.673"], "columns": "atom | place at x = 0, in Å from the defect's middle | move to x = 1, in Å | moments at x = 0 and 1, in μB | Bader charges likewise", "nearest_atoms": ["S1 | 0.00 0.00 0.00 | 0.11 0.19 0.17 | 0.45 0.00 | 0.41 -0.06", "O1 | -1.60 -0.08 0.01 | 0.07 -0.01 0.04 | 0.07 0.00 | -1.30 -1.26", "O2 | -0.31 -2.27 -0.40 | -0.05 -0.12 0.00 | 0.19 0.00 | -1.28 -1.37", "Hf1 | 1.42 -1.66 1.07 | -0.06 -0.02 -0.07 | 0.02 0.00 | 2.67 2.67", "Zr1 | 0.91 1.49 -1.88 | -0.01 0.00 0.01 | 0.01 0.00 | 2.67 2.67", "Hf2 | -1.58 1.73 1.13 | 0.03 0.03 -0.07 | 0.04 0.00 | 2.70 2.68", "O3 | -0.86 0.36 -2.52 | 0.01 0.02 0.03 | 0.01 0.00 | -1.34 -1.35", "O4 | -0.39 2.65 -0.37 | -0.01 0.15 -0.03 | 0.07 0.00 | -1.36 -1.38", "O5 | -0.91 0.44 2.67 | -0.07 0.04 0.10 | 0.03 0.00 | -1.35 -1.35", "Zr2 | -1.75 -1.37 -1.85 | 0.06 0.02 0.08 | 0.01 0.00 | 2.72 2.74", "O6 | 1.74 -0.27 -2.42 | 0.01 0.01 -0.01 | 0.01 0.00 | -1.34 -1.35", "Hf3 | -1.42 -3.66 0.91 | -0.01 -0.01 0.00 | 0.01 0.00 | 2.79 2.79", "Zr3 | -1.79 3.76 -1.63 | -0.01 0.02 -0.02 | 0.01 0.00 | 2.75 2.74"]}, "curves_in_HSE06": {"columns": "x | Q in u½Å | the cell's energy in eV above its own minimum, of S_O(+3) | of S_O(+2). Brackets mark a point that the curve leaves out, as one charge's electrons are changing their state there or before it, and a dash one that wasn't obtained.", "points": ["-1.65 | -5.12 | 2.587 | (7.208)", "-1.24 | -3.83 | 1.411 | 5.294", "-0.84 | -2.59 | 0.619 | 3.581", "-0.44 | -1.36 | 0.162 | 2.171", "0.00 | 0.00 | 0.000 | 1.023", "0.25 | 0.77 | 0.046 | 0.567", "0.50 | 1.55 | 0.175 | 0.248", "0.75 | 2.32 | 0.367 | 0.061", "1.00 | 3.10 | 0.597 | 0.000", "1.38 | 4.26 | (0.959) | 0.134", "1.80 | 5.57 | – | 0.591", "2.24 | 6.94 | – | 1.391", "2.71 | 8.40 | – | 2.589"]}, "host_crystal": {"primitive_cell_Å": ["0.0000 5.0511 0.0000", "-0.0077 0.0000 5.0781", "5.2654 0.0000 -0.0080"], "supercell_matrix": [[-2, 1, -1], [1, -2, -1], [-1, -2, 1]], "nearest_image_Å": 12.5, "means_over_directions_in_r²SCAN": {"optical_permittivity": 4.88, "static_permittivity": 23.6, "mean_longitudinal_optical_phonon_meV": 83}, "masses_of_one_band_and_valley_in_HSE06": {"electron": {"density_of_states": 1.8, "harmonic_mean": 1.8}, "hole": {"density_of_states": 2.5, "harmonic_mean": 1.7}}}, "notes_on_the_results": {"notes_with_values_in_HSE06_unless_they_name_another_method": ["This S_O(+3) lies 0.19 eV above the lowest that was found at that charge, and so is metastable. The level between the two charges' lowest states is at 0.68 eV from the valence band's edge.", "S_O(+3) is never the lowest charge (a negative U), by at least 1.00 eV: +6 and +2 are equal at 1.68 eV from the valence band's edge, though their lowest states and its own aren't all on one kind of site.", "In r²SCAN the level lies outside the gap, so one of the two charges would give up its carrier to a band.", "With no defect, this host traps two holes in HSE06 as an O–O bond, and this level is little deeper than that, if at all. "]}, "run_times": ["HSE06 relaxation and search for lower electronic states in our DFT code, 4 runs (144 atoms): 28 to 41 s each on one H100.", "HSE06 in our DFT code: both charges' relaxations, the points of both curves, and the searches for lower electronic states (144 atoms): 200 s on one H100.", "HSE06 relaxation of the perfect supercell, and band edges in the primitive cell, in our DFT code (144 atoms): 24 s on one H200.", "HSE06 electron–phonon couplings with the band edges in our DFT code (144 atoms): 144 s on one H100.", "DD-r²SCAN in our DFT code: both charges' relaxations, the points of both curves, and the searches for lower electronic states (144 atoms): 246 s on one H100.", "DD-r²SCAN relaxation of the perfect supercell, and band edges in the primitive cell, in our DFT code (144 atoms): 24 s on one H200.", "HISS in our DFT code: both charges' relaxations, the points of both curves, and the searches for lower electronic states (144 atoms): 292 s on one H100.", "HISS relaxation of the perfect supercell, and band edges in the primitive cell, in our DFT code (144 atoms): 34 s on one H200.", "r²SCAN in our DFT code: both charges' relaxations, the points of both curves, and the searches for lower electronic states (144 atoms): 899 s on 32 vCPUs (AMD EPYC 9755).", "r²SCAN relaxation of the perfect supercell, and band edges in the primitive cell, in our DFT code (144 atoms): 17 s on 32 vCPUs (AMD EPYC)."]}